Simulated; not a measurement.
{"formula": "YN", "space_group": "Fm-3m", "property": "Raman spectrum", "method": {"name": "harmonic modes at Γ, from force constants and Born charges by perturbation theory in r²SCAN", "program": "The DFT code, with our own scripts for the modes and their symmetries", "known_error": "In our tests on 40 insulators, half of 110 measured Raman lines were met within 1.4%, and nine in ten within 7%."}, "notes": ["In our runs in r²SCAN the transverse optical mode of such rare-earth nitrides was soft, and imaginary in LaN, NdN and SmN, whose measured structures are cubic. Other calculations also find cubic LaN unstable at 0 K, but stable at 500 K (Chen et al., arXiv:2104.12879). So the real mode may be much stiffer at room temperature, and any value that rests on it is doubtful."], "values": {"lines_allowed_by_symmetry": 0, "strongest_line_cm-1": null, "strongest_line_percent_of_area": null, "strongest_line_efficiency_1e-9_per_cm_per_sr": 0, "total_efficiency_1e-9_per_cm_per_sr": 0, "lines": [], "optical_modes_by_where_symmetry_allows_them": {"infrared": "T1u"}, "mean_electronic_permittivity": 9.56}, "structure": {"cell": {"a": 4.896}, "sites": [["Y", "4a", 0, 0, 0], ["N", "4b", 0.5, 0.5, 0.5]], "relaxed_in": "r²SCAN", "starting_structure": "a measured one from the Crystallography Open Database"}, "ground_state": {"method": "r²SCAN", "program": "dft", "energy_above_hull_meV_per_atom": 0, "magnetic_order": "none"}, "notes_on_the_results": {"notes": ["There is no first-order Raman line. Weaker scattering by pairs of phonons isn't calculated.", "A separate calculation of its harmonic spectrum, by frozen waves, found no imaginary mode at its own wavevectors.", "The remaining notes are on the crystal's structure and ground state.", "At its size, the gap in r²SCAN is typically 20 to 40% too narrow, by our tests, and can be under half the real one."]}, "run_times": {"this_property": ["r²SCAN DFPT Γ-point phonons, permittivity and Born charges with their ground state (2 atoms, 9×9×9 k-mesh, 12×12×12 k-mesh for the field's response in a reduced basis): 40 s on 4 vCPUs (Intel Xeon)."]}}